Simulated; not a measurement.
{"formula": "La2PdPt4Si3", "space_group": "P-4m2", "property": "plasma frequency and Fermi velocity", "method": {"name": "r²SCAN", "program": "The DFT code and BoltzTraP2 26.3.1", "known_error": "In our tests on 28 metals, its plasma frequencies missed the measured ones by 13% in the median and were mostly too high, most of all in the magnets Fe and FeSn, at 1.7 and 2.6 times the measured."}, "notes": ["BoltzTraP2 interpolated the bands from 276 irreducible k-points. The sums over the Fermi surface are at 300 K, without spin–orbit coupling. The plasma frequency is Drude's, unscreened. All electrons are taken to have one mean free path λ, which isn't calculated. Correlations that make electrons heavier are left out."], "values": {"plasma_frequency_eV": 4.2, "rms_fermi_velocity_1e5_m_per_s": 4.68, "resistivity_times_mean_free_path_1e-16_ohm_m2": 14.3, "lowest_plasma_frequency_eV": 2.55, "highest_plasma_frequency_eV": 4.82, "resistivity_times_mean_free_path_along_best_axis_1e-16_ohm_m2": 11.0, "resistivity_times_mean_free_path_along_worst_axis_1e-16_ohm_m2": 36.2}, "structure": {"cell": {"a": 4.272, "c": 10.264}, "sites": [["La", "2g", 0, 0.5, 0.2414], ["Pd", "1a", 0, 0, 0], ["Pt", "1c", 0.5, 0.5, 0.5], ["Pt", "1d", 0, 0, 0.5], ["Pt", "2g", 0, 0.5, 0.8519], ["Si", "1b", 0.5, 0.5, 0], ["Si", "2g", 0, 0.5, 0.6227]], "relaxed_in": "r²SCAN", "starting_structure": "a calculated one from the Alexandria database"}, "ground_state": {"method": "r²SCAN", "program": "dft", "energy_above_hull_meV_per_atom": 80, "magnetic_order": "none"}, "notes_on_the_results": {"notes": ["The plasma frequency is 4.82 eV in the ab plane and 2.55 along c, with a root mean square of 4.20. On their own k-mesh, these sums have 0.58 states per eV and atom at the Fermi level.", "The resistivity times λ is 11.0 × 10⁻¹⁶ Ω m² in the ab plane and 36.2 along c, with a harmonic mean of 14.3."]}, "run_times": {"this_property": ["r²SCAN single point with band energies (10 atoms, 256 k-points, bands at 50 k-points): 41 s on 4 vCPUs (Intel Xeon).", "r²SCAN single point with band energies, 4 runs (10 atoms, 256 k-points): from 28 s (bands at 126 k-points) to 46 s (bands at 320 k-points) on 16 vCPUs (Intel Xeon), summing to 2.3 min.", "BoltzTraP2, band interpolation and Boltzmann transport, 3 runs (10 atoms, 7 bands): from 5 s (50 irreducible k-points) to 5 s (276 irreducible k-points) on 4 vCPUs (AMD EPYC), summing to 15 s.", "Together these used 41 vCPU-minutes."]}}